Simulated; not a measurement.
{"series": "Knocking W, kicked with any ligands of its own, off bare W(110), along the normal, after a modification (24 in the cell, or 28.3 per nm²)", "what_changes": "the modifier, and with it the site", "about": "These values are gathered from the members' own records, and the series may have further members that aren't given here. A pair of members is compared in the methods that have both. The methods disagree on it if two put it in opposite orders, each by more than any stated margin, and it's otherwise too close to tell if one is within that margin. Signs are counted likewise. A percentage is null where the mean size is within the margin. Agreement between methods doesn't show that they're right.", "quantities": [{"quantity": "the least kick that takes it off, in eV", "methods_and_checks": ["Molecular dynamics in r²SCAN in VASP, on few k-points, with each threshold found to within 3%. Where surfaces are compared, each has one site, chosen for its few bonds to the host, and beside a foreign atom if any is. It needn't be the easiest site. A group's atoms all get the same velocity, and the threshold for a recoil of just one of them could be quite different. A sample was searched again in other functionals. Three thresholds in r²SCAN were checked against electron-beam damage. A threshold's largest part is the energy to free an atom, which was checked by 24 elements' cohesive energies, without zero-point or spin–orbit terms. In r²SCAN those are a mean of 0.36 eV (6%) off, and the differences between elements 0.51 eV (25%), of which 94% have the right sign. The three thresholds meet the marks that were set beforehand, but those differences miss theirs, of 20%, so a comparison between elemental solids is rough."], "members": [{"member": "added F: WF₅ from atom 37, with 1 bond to F", "note": "The search was stopped unfinished, for want of computing time. A kick of 0.6402 eV took the W off, as WF₆. The threshold may be much lower."}, {"member": "added H: WH from atom 38, with 14 bonds to H and W", "note": "WH₄ leaves. It probably has to squeeze past another atom.", "r²SCAN": 11.0}, {"member": "added O: WO from atom 39, with 9 bonds to O and W", "note": "WO₃ leaves.", "r²SCAN": 17.1}]}, {"quantity": "the frozen removal energy, in eV", "methods_and_checks": ["In VASP, on few k-points. The energy to take the kicked atoms far away with every atom frozen, theirs and the slab's, as single points on the r²SCAN structure. The slab and the free atoms are each neutral, and each the lowest that a few starting spins led to. The other methods start from r²SCAN's electronic states, and only rVV10 has long-range dispersion. Nothing relaxes, so it's more than a desorption energy. It can't be measured."], "members": [{"member": "added F: WF₅ from atom 37, with 1 bond to F", "r²SCAN": 3.31, "r²SCAN+rVV10": 3.73, "PBEsol": 3.22, "RPBE": 2.42}, {"member": "added H: WH from atom 38, with 14 bonds to H and W", "r²SCAN": 10.15, "r²SCAN+rVV10": 10.58, "PBEsol": 11.45, "RPBE": 9.21}, {"member": "added O: WO from atom 39, with 9 bonds to O and W", "r²SCAN": 16.25, "r²SCAN+rVV10": 16.65, "PBEsol": 16.14, "RPBE": 13.93}], "agreement": {"margin": 0.1, "all methods": {"on_each_member's_sign": {"agree": 3, "disagree": 0}, "on_each_pair's_order": {"agree": 3, "disagree": 0}}, "r²SCAN+rVV10 against r²SCAN": {"on_each_member's_sign": {"agree": 3, "disagree": 0}, "on_each_pair's_order": {"agree": 3, "disagree": 0}, "mean_difference": 0.417, "mean_absolute_difference_as_percent_of_the_mean_size": 4.2, "mean_absolute_difference_in_changes_between_members_as_percent_of_their_mean_size": 0.2}, "PBEsol against r²SCAN": {"on_each_member's_sign": {"agree": 3, "disagree": 0}, "on_each_pair's_order": {"agree": 3, "disagree": 0}, "mean_difference": 0.367, "mean_absolute_difference_as_percent_of_the_mean_size": 5.0, "mean_absolute_difference_in_changes_between_members_as_percent_of_their_mean_size": 10.9}, "RPBE against r²SCAN": {"on_each_member's_sign": {"agree": 3, "disagree": 0}, "on_each_pair's_order": {"agree": 3, "disagree": 0}, "mean_difference": -1.38, "mean_absolute_difference_as_percent_of_the_mean_size": 14.0, "mean_absolute_difference_in_changes_between_members_as_percent_of_their_mean_size": 11.1}}}]}